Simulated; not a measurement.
{"formula": "HfNiP", "space_group": "P6_3/mmc", "property": "optical response and colour of a metal", "method": {"name": "r²SCAN", "program": "dft", "known_error": "In our tests on 21 metals, its reflectance near 633 nm missed the measured one by 4 percentage points in the median, but by 19 to 28 in copper, TiN and AuAl₂, and in an earlier test by 38 in VN."}, "notes": ["The spectrum is that of independent particles, without local fields or spin–orbit coupling. The free electrons' damping isn't calculated, but taken as 0.1 eV. The transitions between bands are smeared by 0.1 eV, and their lifetimes, which would smooth peaks and dips, are left out.", "A reflectance is a flat surface's at normal incidence, and the colour is that of its mirror reflection in daylight. They and ε are means over polarisations. The film is free-standing and has that mean ε, and the sunlight is AM1.5G. The sphere is far smaller than the wavelength, and a value for a range is a mean over photon energy. The dip is the lowest clear local minimum from 390 to 750 nm, and its place is only rough.", "The lowest plasmon is taken as the first energy at which ε₁ rises through zero with an ε₂ under 2, or under 5 if that zero is sharp. The strongest peak of energy loss can lie far higher. Over 8 eV ε₁ often grazes zero, so the plasmon can be many eV wide, and another zero could have counted. Its energy hasn't been tested against measurement."], "structure": {"cell": {"a": 3.704, "c": 7.243}, "sites": [["Hf", "2a", 0, 0, 0], ["Ni", "2c", "1/3", "2/3", 0.25], ["P", "2d", "1/3", "2/3", 0.75]], "relaxed_in": "r²SCAN", "starting_structure": "a calculated one from the Open Quantum Materials Database"}, "values": {"unscreened_plasma_energy_of_free_electrons_eV": 4.44, "least_unscreened_plasma_energy_over_polarisations_eV": 4.2, "polarisation_of_plasmon_and_onset": "along c", "lowest_plasmon_eV": 18.26, "interband_onset_eV": null, "reflectance_percent": {"450 nm": 39, "550 nm": 43, "633 nm": 42, "650 nm": 42}, "permittivity_at_633_nm": {"ε1": 6.4, "ε2": 14}, "dip_in_reflectance": {"wavelength_nm": 410, "reflectance_percent": 38}, "interband_ε2": {"0.5 eV": 19, "0.75 eV": 13, "1 eV": 11, "1.25 eV": 17, "1.5 eV": 19, "2 eV": 13, "3 eV": 11, "5 eV": 12}, "colour_CIELAB": {"L*": 71, "a*": -1, "b*": 3, "C*": 3}, "sunlight_absorbed_by_an_opaque_piece_percent": 52, "daylight_through_a_10_nm_film_percent": 31, "width_of_hyperbolic_range_eV": 0.0, "absorption_of_a_small_sphere_in_water_um2_per_um3": {"400 to 700 nm": 14, "700 to 1350 nm": 7.4}, "mean_interband_ε2_from_800_to_2500_nm": 15}, "ground_state": {"method": "r²SCAN", "program": "dft", "energy_above_hull_meV_per_atom": 6, "magnetic_order": "none"}, "notes_on_the_results": {"notes": ["The free electrons' plasma energy is 4.44 eV (4.2 across c and 4.9 along c). The plasmon is given for light polarised along c, where the crystal conducts best. That polarisation's ε₁ first rises through zero at 1.12 eV, but with an ε₂ of 7.5 that is too damped to count as a plasmon. The lowest zero that is sharp, or has little loss, is the plasmon at 18.26 eV.", "Up to 8 eV, the mean ε₂ of the transitions between bands has a local peak of 22 at 1.4 eV. For light polarised along c, the ε₂ of the transitions between bands is already over 1 at 0.3 eV, the lowest energy that is looked at, so no onset is given. A clear window, in which it stays under 1 just above the plasmon, is looked for only where the plasmon lies under 5 eV.", "Between 0.5 and 5 eV, a small sphere of it in water absorbs with its most prominent peak at 1.05 eV, where its cross-section for each volume is 8.5 μm² per μm³ and ε is −3.4 + 7.3i for the polarisation that absorbs most. By 5 eV that cross-section has risen further, to 35. The sphere's plasmon needs ε₁ near −3.5 and a small ε₂.", "From 5.49 eV to 6.59 eV, ε₁ is negative for one polarisation and positive for another, and that is the widest of several such stretches. But to count as hyperbolic it has to be larger in size than ε₂ in both, and no such range is 0.05 eV wide. Within that stretch it comes nearest at 5.80 eV, where ε is −2.2 + 11i across c and 3.9 + 8.1i along c.", "The remaining notes are on the crystal's structure and ground state.", "The crystal lies 6 meV per atom above another structure of this formula, one from Alexandria in space group P-6m2."]}, "run_times": {"this_property": ["r²SCAN single point with independent-particle optics (6 atoms, 864 k-points, 98 bands, k·p interpolation between the k-points): 75 s on 4 vCPUs (Intel Xeon)."]}}